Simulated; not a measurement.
{"formula": "TbFeO3", "space_group": "Pnma", "property": "relaxed structure and ground state", "method": {"name": "LDA", "program": "our DFT code", "in_general": "The crystal is relaxed with density functional theory in our DFT code, a plane-wave PAW code, using LDA, the local density approximation, with spin. DFT starts from a learned potential's guess (PET-MAD or PET-OMat) where that lies near the starting structure, and from the starting structure too where the guess goes far. A few collinear magnetic orders are tried wherever a moment survives, and the relaxation keeps the starting symmetry unless such an order lowers it. All this is at 0 K, for perfectly ordered crystals, without zero-point energy, spin–orbit coupling, a Hubbard U or long-range dispersion forces.", "caveats": ["Holding 4f in the core can leave false steps in formation energy against La and Lu, which keep it in the valence. We haven't measured them in LDA. A frozen 4f shell overstates the lanthanides' contraction. In our r²SCAN tests against measured cells, insulators' volumes were typically 2% too large with Pr or Nd and 1 to 2% too small with Dy to Tm, against 0.5% too large with Y, La or Lu.", "The ground state's runs didn't search the filling of the open d or f shell, so a state of lower energy, perhaps with a gap, may have been missed.", "Its PAW files were made for PBE, and in tests two programs' LDA formation energies typically differed by 0.01 eV per atom, and by 0.02 in oxides.", "Our PAW files hold the 4f electrons of Tb in the core, as those of a trivalent ion, so its 4f moments and levels are left out unless a method treats that shell by name."]}, "notes": ["Tb is calculated as trivalent, with its 4f electrons held in the core, so their moment and levels are left out. Its PAW file is pslibrary's, regenerated by Quantum ESPRESSO 7.5's atomic code with an added f projector that was set by agreement with VASP.", "Holding 4f in the core can leave false steps in formation energy against La and Lu, which keep it in the valence. We haven't measured them in LDA. A frozen 4f shell overstates the lanthanides' contraction. In our r²SCAN tests against measured cells, insulators' volumes were typically 2% too large with Pr or Nd and 1 to 2% too small with Dy to Tm, against 0.5% too large with Y, La or Lu."], "values": {"volume_Å3_per_atom": 9.87, "density_g_per_cm3": 8.84, "formation_energy_eV_per_atom": -2.742, "band_gap_eV": 0.0, "magnetic_order_without_4f_moments": "ferromagnetic", "net_spin_moment_without_4f_moments_μB_per_formula_unit": 1.0, "largest_atomic_spin_moment_without_4f_moments_μB": 0.8}, "structure": {"cell": {"a": 5.43, "b": 7.248, "c": 5.016}, "sites": [["Tb", "4c", 0.0737, 0.25, 0.4773], ["Fe", "4a", 0, 0, 0], ["O", "4c", 0.4767, 0.25, 0.593], ["O", "8d", 0.1999, 0.5466, 0.6913]], "relaxed_in": "LDA", "starting_structure": "a measured one from the Crystallography Open Database", "before_relaxation": {"space_group": "Pnma", "cell": {"a": 5.602, "b": 7.635, "c": 5.326}, "sites": [["Tb", "4c", 0.066, 0.25, 0.4815], ["Fe", "4a", 0, 0, 0], ["O", "4c", 0.458, 0.25, 0.61], ["O", "8d", 0.194, 0.553, 0.692]]}}, "measured": ["Measured at an unlisted temperature: a = 5.602 Å, b = 7.635 Å and c = 5.326 Å (Bertaut et al., Solid State Communications, 1967; COD 1008091). The relaxed volume is 13.3% smaller. In the measured cell, the relaxed fractional coordinates put every atom within 0.14 Å of its measured place."], "notes_on_the_results": {"notes": ["Relaxed TbFeO₃: space group Pnma, 20 atoms in the primitive cell, 9.87 Å³ per atom, 8.84 g/cm³", "Neighbours: Tb has 8 O at 2.22 to 2.50 Å [1 more O at 2.91 Å]. Fe has 6 O (2 at 1.88 and 4 at 1.92 Å) [FeO₆ octahedron]. O1 has 2 Fe at 1.88 Å (150° apart) and 2 Tb at 2.22 and 2.26 Å. O2 has 2 Fe at 1.92 Å (148° apart) and 3 Tb (1 at 2.26, 1 at 2.40 and 1 at 2.50 Å). The shortest Tb–Fe distance is 2.94 Å, Tb–Tb 3.55 Å and Fe–Fe 3.62 Å.", "Formation energy: −2.742 eV per atom, from hcp Tb (space group P6_3/mmc), hcp Fe (space group P6_3/mmc; LDA puts this form 160 meV per atom lower than bcc Fe) and O₂ molecules.", "Magnetism: ferromagnetic, with a net moment of 1.00 μB per formula unit (μ₀M = 0.236 T). The pairs that O bridges at over 140° are Fe–O–Fe at 3.62 Å (150°) and 3.70 Å (148°). The moments within atomic spheres, whose radii are about 0.4 of each atom's shortest bond and so grow with it, are Fe 0.80, O1 0.04 μB. Tb's 4f moment is left out, since its 4f electrons are held in the core.", "This is the lowest state found from 23 collinear starts. On the structure relaxed from parallel spins, rougher runs with fewer k-points give the states these energies in meV per Fe, by the share of Fe–Fe pairs that are opposed: parallel, 0; none at 3.62 Å, 1/4 at 3.70 Å and half at 5.02 Å, +11.2; half at 3.62 Å, none at 3.70 Å and none at 5.02 Å, +15.1; none at 3.62 Å, half at 3.70 Å and none at 5.02 Å, +18.6; all at 3.62 Å, all at 3.70 Å and none at 5.02 Å, +86. With each relaxed and with the full k-points, the best other state of short period (none at 3.62 Å, half at 3.70 Å and all at 5.02 Å) lies 14.6 meV per Fe higher. An order that turns over less often, as with two layers up and two down, or unevenly, as with one spin in four, lies closer to parallel spins, at +9.8 meV per Fe with the full k-points, but isn't counted as the best other state. At least one more order whose period is longer than the shortest in its direction lies closer too, and isn't counted either. The list leaves out further states, from +19.4 up.", "Band gap (LDA): none, so it is a metal. The density of states at the Fermi level, averaged over about 0.1 eV, is 0.62 per eV per atom. Its spin polarisation is 100%, in favour of the minority spin. It is a half-metal: the majority spin has a gap of 0.63 eV, with the Fermi level 0.44 eV above the gap's lower edge."]}, "run_times": {"this_calculation": ["The learned potential PET-OMat, first guess at the structure, which DFT may not use (20 atoms): 7 s on 4 vCPUs (AMD EPYC).", "Our DFT code, LDA single point, 15 runs (20 atoms): from 6 s (96 k-points, light settings) to 73 s (96 k-points, spin-polarised, light settings) on 4 vCPUs, summing to 8.1 min.", "Our DFT code, LDA single point, 21 runs (spin-polarised): from 11 s (40 atoms, 48 k-points, light settings) to 8.9 min (80 atoms, 128 k-points) on 16 vCPUs, summing to 20 min.", "Our DFT code, LDA relaxation, 6 runs (spin-polarised): from 1.9 min (40 atoms, 96 k-points, 7 steps) to 10 min (80 atoms, 48 k-points, 6 steps) on 16 vCPUs (AMD EPYC), summing to 23 min.", "Our DFT code, LDA single point with band energies, 2 runs (20 atoms, 512 k-points, spin-polarised): 37 s (bands at 212 k-points) and 43 s (bands at 20 k-points) on 16 vCPUs.", "Together these used 12 vCPU-hours."]}}